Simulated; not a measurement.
{"formula": "AgMg2AlS4", "space_group": "I-42m", "property": "vacancy", "of": {"defect": "Al vacancy", "charge": 0}, "method": {"name": "r²SCAN supercell, relaxed in a fixed cell", "program": "dft", "known_error": "In 25 pure metals the vacancy's energy was 0.3 eV from the measured one on average and up to 1.1 eV off, and five vacancies other than O's in compounds with a gap were 0.2 to 1.1 eV too low; no alloy or metallic compound was checked, and of magnetic compounds only two oxides, whose O vacancies were 0.3 and 0.9 eV too high."}, "notes": ["It is in a supercell of 64 atoms that repeats every 11.4 Å.", "In the compound the chemical potential of Al is at most its element's, and wherever it is lower, the vacancy costs less by as much.", "Only the neutral defect was calculated, though in a crystal with a gap a charged one may cost less.", "The remaining notes are on the crystal's structure and ground state.", "r²SCAN puts Cu's and Ag's filled d levels too high, so such a compound's gap is typically 0.6 to 1.1 eV too narrow, and can close."], "structure": {"cell": {"a": 5.718, "c": 10.754}, "sites": [["Ag", "2a", 0, 0, 0], ["Mg", "4d", 0, 0.5, 0.25], ["Al", "2b", 0, 0, 0.5], ["S", "8i", 0.2264, 0.2264, 0.3772]], "relaxed_in": "r²SCAN", "starting_structure": "a calculated one, made by putting other elements into a structure from the Materials Project or the Crystallography Open Database and relaxing it with the learned potential PET-OMat"}, "values": {"formation_energy_with_its_atom_put_in_its_element_eV": 6.54, "the_same_with_no_atom_moved_eV": 7.43, "element_as": "fcc Al (space group Fm-3m)", "change_of_net_moment_muB": 1.0}, "ground_state": {"method": "r²SCAN", "program": "dft", "energy_above_hull_meV_per_atom": 9, "magnetic_order": "none"}, "notes_on_the_results": {"notes": ["Relaxing moves the nearest atoms: 4 S by 0.07 to 0.40 Å inwards. The only distance that shortens by 0.4 Å or more, to under 3.6 Å, is S–S, from 3.66 to 2.12 Å.", "The crystal's gap in r²SCAN is 2.94 eV, and the vacancy leaves 1.0 empty states in it, about 0.7 eV above the valence band, and 2.0 empty states in it, about 2.6 eV above the valence band. Its filled levels lie up to about 0.1 eV above the valence band.", "A learned potential (PET-OMat) gave DFT its first guess. It also pushed the atoms around this vacancy to look for other minima, and the lowest that it reached in that way led DFT to the form that counts. Such a search can miss a still lower one. Three further starting structures for DFT had a new bond between two of the vacancy's anions, or one anion moved into the empty site. Those gave no clearly lower form. Also relaxed: the same site from a starting structure with an anion in the empty site, 0.78 eV higher (its largest move is S's 1.50 Å, its shortest new contact is S–S at 2.08 Å and its highest filled level lies about 0.6 eV above the valence band); the same site from its first guess, 0.93 eV higher (its largest move is S's 0.53 Å, its shortest new contact is S–S at 2.65 Å and its highest filled level lies about 0.4 eV above the valence band); the same site from a starting structure with bonded anions, 1.00 eV higher (its largest move is S's 0.79 Å, its shortest new contact is S–S at 2.14 Å and its highest filled level lies about 0.4 eV above the valence band)."]}, "run_times": {"this_property": ["The learned potential PET-OMat, relaxations of a supercell with a vacancy (63 atoms, 1 defect position): 35 s on 16 vCPUs (Intel Xeon).", "r²SCAN relaxation in a fixed cell, 13 runs (9 k-points): from 24 s (64 atoms, 5 steps) to 2.9 min (63 atoms, spin-polarised, 10 steps) on 16 vCPUs (AMD EPYC), summing to 11 min.", "r²SCAN single point, 14 runs (63 atoms, spin-polarised): from 18 s to 1.8 min (both of those: 9 k-points) on 16 vCPUs (AMD EPYC), summing to 8.7 min.", "r²SCAN single point, 2 runs (8 atoms): 6 s (72 k-points) and 8 s (128 k-points) on 4 vCPUs (AMD EPYC).", "Together these used 5.4 vCPU-hours.", "Its runs, timed or not, include those on the perfect crystal, but not any shared ones behind its element's energy."]}}